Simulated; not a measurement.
{"fragment": "O", "formula": "O", "covered_by": "CO*, 6 in the cell, or 6.6 a nm²", "face": "CoAl(110)", "about": "Part of a network of reactions for the thermal atomic layer deposition of CoAl on itself. The slab was cut from the crystal at rev-vdW-DF2's lattice (a = 2.839 Å), and is 6.2 Å thick, with its lowest 50% of atoms held and Al and Co outermost. It's the face that NiAl and RhAl have lowest in rev-vdW-DF2, and its surface energy is 5% above that of CoAl's own lowest, (210), at the middle of the film's range of chemical potentials. In rev-vdW-DF2's tests of this slab with Cl, CO and an adatom, a finer k-mesh than the energies' moved an energy of adsorption by up to 0.02 eV (0.8%), a wider cell (where the site was the same) by 0.006 eV (0.3%), and more held layers by 0.04 eV (1.9%), where the percentages are of those energies' mean size. The clean slab has no moment in rev-vdW-DF2, but r²SCAN+rVV10 has a magnetic state that is 41 meV an atom lower, which isn't used.", "method": "Plane-wave PAW DFT in our DFT code. rev-vdW-DF2 made the structures and vibrations, from starts that learned potentials proposed, and r²SCAN+rVV10, optB88-vdW and RPBE are single points on those structures. optB88-vdW is close kin to rev-vdW-DF2, so their agreement shows little. RPBE has no dispersion, so it binds large fragments too weakly, to the slab and to each other. A star marks what is adsorbed. Energies are electronic, with no zero-point energy unless they say so. PET-MAD ran with D3 dispersion. The slab is Al32Co32, with its lowest 32 atoms held, in a cell of 0.91 nm² by 22.5 Å, with a dipole correction. Its k-mesh is 2×2 shifted for structures and 3×3 shifted for energies, which are extrapolated from a Gaussian smearing of 0.2 eV. Each energy had a search for lower electronic states. rev-vdW-DF2's also tested for a magnet, and the other methods have spin only where it found one. In a bond or a structure the slab's atoms are marked (s) and the layer's (l), and z is from the slab's highest atom under the layer alone. Atoms count as bonded within 1.22 times the sum of their covalent radii plus 0.1 Å, and hollows of different stacking aren't told apart. Wavenumbers are with the slab held still, so by the reduced mass the stretch of a bond to one of its atoms is too low, by up to about half where that atom is much the lighter. The layer is held still too, so the stretch of a heavy atom's bond to one of its light atoms can be several times too low. The layer's copies are spectators, and whatever the equation names is added to them. Every structure has that same count, which stay whole on the slab but are arranged anew, and its energy is taken against the layer alone, as its own search arranged it, which needn't be the lowest way. What is added can squeeze the spectators into the rest of a small cell, which can cost more than on a wide face at this coverage. Only a metal atom that is added, bare or in a complex, may bond to spectators, and not if one of its ligands is their like. Any other bond to one counts as another species, and so as another step. Whether such a layer would form, or last at a process's temperature, isn't tested here.", "the_layer_alone_in_rev-vdW-DF2": {"copies_by_their_bonds": {"C to 1 Co": 6}}, "known_errors": ["Against 9 binding energies of H, O and small molecules on Ru, Rh and Ir, derived from measurements, the mean absolute error was 0.33 eV (29% of the mean size) in rev-vdW-DF2, 0.49 (43%) in r²SCAN+rVV10, 0.33 (29%) in optB88-vdW and 0.29 (25%) in RPBE. In rev-vdW-DF2, all of them were too strong. RPBE's error is mostly that of NH₃ and two alkanes, which it binds too weakly or not at all. In rev-vdW-DF2, 7 differences between them of over 0.2 eV (0.61 on average) were 25% off, and 100% had the right sign. So rev-vdW-DF2 missed our pass mark (0.2 eV and 25%, with differences under 50% off and 85% right in sign). Trends between faces are barely tested. No measured case had a halogen, a precursor or a large ligand, or was on Mo or a compound.", "That check is of clean faces. Among spectators only two values were checked, water's binding among O on Ru and CO's barrier to burning among O on Rh (with 0.44 of a layer, against the measured 0.5), and the mean absolute error was 0.18 eV (20% of the mean size) in rev-vdW-DF2, 0.33 (37%) in r²SCAN+rVV10, 0.18 (21%) in optB88-vdW and 0.27 (30%) in RPBE. These are too few for a pass.", "A lower arrangement may exist. A fragment that is no step's reactant has seldom had such a start.", "Of 161 random states and tops on covered faces, a search twice as long from another seed found one lower by over 0.1 eV for 29 (18%), by 1.12 eV at most, and only a higher one for 25. It found one for 1 of the 2 that had none.", "In 14 random cases with no spin in the narrower cells, VASP's r²SCAN+rVV10 gave the saddles' heights over their two ends within 0.008 eV of this program's on average (1.0% of their mean size), and 0.04 eV at worst."], "search": "The learned potential PET-MAD relaxed 72 starts, and then 32 changes to the lowest. Another learned potential relaxed the lowest again. DFT relaxed 5 of the proposed structures.", "reaction": "H2O(g) → O* + H2(g)", "its_energy_eV": {"covered": {"rev-vdW-DF2": -1.05, "r²SCAN+rVV10": -1.21, "optB88-vdW": -1.22, "RPBE": -0.63, "range": "0.59 eV, 57% of their mean size (0.17 eV without RPBE)", "signs": "agree"}, "clean": {"rev-vdW-DF2": -0.77, "r²SCAN+rVV10": -0.83, "optB88-vdW": -0.92, "RPBE": -0.31}}, "rise_from_the_clean_face_eV": {"rev-vdW-DF2": -0.28, "r²SCAN+rVV10": -0.38, "optB88-vdW": -0.3, "RPBE": -0.32, "range": "0.10 eV, 31% of their mean size (0.10 eV without RPBE)", "signs": "agree"}, "in_rev-vdW-DF2": {"bonded": "O to 2 Al and 1 Co", "bonded_on_the_clean_face": "O to 2 Al and 1 Co", "bonds_to_the_slab_Å": {"O1–Al(s)": [1.81, 1.81], "O1–Co(s)": [2.0]}, "bader_charge_e": -1.49, "work_function_eV": {"the_layer_alone": 5.87, "with_it": 5.96}, "moment_of_the_cell_μB": 0.53, "wavenumbers_cm-1": "269 483 536", "to_the_nearest_spectators_Å": ["O1–C(l) 3.04", "O1–C(l) 3.04", "O1–C(l) 3.59"], "structure_Å": "O1 0.00 0.00 1.04; Al(s) -1.22 -0.87 0.03; Al(s) 0.41 1.44 0.03; Co(s) 1.31 -0.92 -0.15; C(l) 2.72 1.19 1.69; C(l) -0.22 -2.96 1.69; C(l) -0.63 3.47 1.70"}, "notes_on_the_results": {"doubts": ["O* has a moment, but r²SCAN+rVV10 would make the whole slab a magnet. So that method ran without spin, and its energy includes rev-vdW-DF2's change with spin, of -0.01 eV."]}, "run_times": ["a search for a fragment's layers with the learned potential PET-MAD (92 atoms): 2,304 s on 16 vCPUs (AMD EPYC).", "anneals by molecular dynamics, and relaxations with a learned potential, and not DFT (76 atoms): 90 s on one shared H100.", "relaxations with a learned potential, and not DFT, 2 runs (76 to 77 atoms): 1 to 2 s each on one shared H100.", "rev-vdW-DF2 relaxation of a slab in our DFT code, 10 runs (76 to 77 atoms): 43 to 153 s each on 16 vCPUs (AMD EPYC, Intel Xeon).", "rev-vdW-DF2 single point on a slab in our DFT code, with a search for lower electronic states, 4 runs (76 to 77 atoms): 33 to 982 s each on 16 vCPUs (AMD EPYC, Intel Xeon).", "a search for a fragment's poses with the learned potential PET-MAD (65 atoms): 69 s on 16 vCPUs (AMD EPYC).", "a search for a fragment's poses among spectators with the learned potential PET-MAD (77 atoms): 150 s on 16 vCPUs (AMD EPYC).", "r²SCAN+rVV10 single point on a slab in our DFT code, with a search for lower electronic states, 2 runs (76 to 77 atoms): 97 to 166 s each on 16 vCPUs (AMD EPYC).", "optB88-vdW single point on a slab in our DFT code, with a search for lower electronic states, 2 runs (76 to 77 atoms): 46 to 611 s each on 16 vCPUs (AMD EPYC, Intel Xeon).", "RPBE single point on a slab in our DFT code, with a search for lower electronic states, 2 runs (76 to 77 atoms): 17 to 629 s each on 16 vCPUs (AMD EPYC).", "rev-vdW-DF2 force constants of an adsorbate by finite differences in our DFT code (77 atoms): 72 s on 16 vCPUs (Intel Xeon)."]}